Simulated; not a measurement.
{"formula": "Mg3RuPd2In3", "space_group": "P-62m", "property": "Bader charges", "method": {"name": "r²SCAN, with Bader's analysis of the density", "program": "our DFT code", "known_error": "In our tests on over 100 crystals, our DFT code's and VASP's mean charges of an element differed by 0.01 e in the median, and by about 0.3 e at most, in perchlorates, where our DFT code's match a calculation with all the electrons."}, "notes": ["A Bader charge is not an oxidation state: in a salt it's usually smaller, and in an alloy it also counts how the atoms share the space.", "Our own script averages the atoms' charges, and gives any maximum of the density on a bond between two like atoms of a non-metal or metalloid to those atoms.", "Electrons between the atoms, as in an electride, count as an atom's unless the density has a maximum there."], "values": {"mean_charges_e": {"Mg": 1.57, "Ru": -1.3, "Pd": -1.53, "In": -0.11}, "mean_basin_volumes_Å3": {"Mg": 6.4, "Ru": 23.7, "Pd": 27.8, "In": 22.7}}, "structure": {"cell": {"a": 7.643, "c": 3.292}, "sites": [["Mg", "3f", 0.3854, 0, 0], ["Ru", "1a", 0, 0, 0], ["Pd", "2d", "1/3", "2/3", 0.5], ["In", "3g", 0.7189, 0, 0.5]], "relaxed_in": "r²SCAN", "starting_structure": "a calculated one from the Alexandria database"}, "ground_state": {"method": "r²SCAN", "program": "our DFT code", "energy_above_hull_meV_per_atom": 64, "magnetic_order": "none"}, "run_times": {"this_property": ["Our DFT code, r²SCAN single point with Bader charges (9 atoms, 735 k-points): 37 s on 4 vCPUs (Intel Xeon)."]}}